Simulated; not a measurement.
{"formula": "YCr2Si2", "space_group": "I4/mmm", "property": "surface energy and work function", "of": {"face": "(0 0 1)", "terminations": ["Y, with Si at 1.19 Å beneath it as cut", "Si, with 2 Cr at 1.48 Å beneath it as cut"]}, "method": {"name": "r²SCAN on a slab", "program": "dft", "known_error": "In our r²SCAN tests on four faces of Fe and Ni, work functions were 0.25 to 1.0 eV too low, and Fe's mean surface energy matched measurement; other magnets' are untested."}, "notes": ["The slab was started in the crystal's magnetic order, and no other was tried at the face.", "The surface stress is rough: in our test on one face of a metal, it went from 0.8 to 1.9 N/m with the mesh and the thickness.", "The moments are sizes, for each element's outermost atoms, however deep those lie. Each is within a sphere whose radius is about 0.4 of its atom's shortest bond, so a change in that bond at the face changes the value by that alone.", "The cut breaks 25.2 Y–Cr (3.33 Å), 25.2 Y–Si (3.06 Å) and 6.3 Si–Si (2.39 Å) bonds per nm², for the two new faces together.", "The slab's two sides differ, so its energy and stress are their means, and any pair of numbers is in the order of the terminations.", "The slab is bare and stoichiometric. A learned potential (PET-OMat) chose its cut and starting positions, from which r²SCAN relaxed it, with its middle held. A reconstruction may have been missed, and no other thickness was tried.", "The remaining notes are on the crystal's structure and ground state.", "r²SCAN can give a metal moments that are too large, or that the real one lacks, and can choose the wrong order.", "r²SCAN's large moments on Cr made several metals' volumes over 5% too large in our tests."], "values": {"mean_surface_energy_J_per_m2": 2.09, "work_function_eV": [2.81, 4.89], "mean_tensile_surface_stress_averaged_over_directions_N_per_m": -0.5, "outer_atoms_move_out_from_slab_middle_A": [{"Y": -0.33}, {"Si": -0.19}], "moment_within_spheres_of_topmost_atoms_μB": [{"Cr": 2.9}, {"Cr": 2.6}], "their_moment_within_spheres_in_the_crystal_μB": [{"Cr": 2.89}, {"Cr": 2.89}]}, "structure": {"cell": {"a": 3.981, "c": 10.702}, "sites": [["Y", "2a", 0, 0, 0], ["Cr", "4d", 0, 0.5, 0.25], ["Si", "4e", 0, 0, 0.3886]], "relaxed_in": "r²SCAN", "starting_structure": "a calculated one from the Materials Project", "slab": {"atoms": 10, "thickness_A": 10.7, "surface_cell": {"a": 3.98, "b": 3.98, "gamma": 90.0}}}, "ground_state": {"method": "r²SCAN", "program": "dft", "energy_above_hull_meV_per_atom": 0, "magnetic_order": "antiferromagnetic"}, "notes_on_the_results": {"notes": ["Another cut of this face gives 2.07 J/m²."]}, "run_times": {"this_property": ["The learned potential PET-OMat, first guess at the structure, which DFT may not use (5 atoms): 9 s on 4 vCPUs (Intel Xeon).", "The learned potential PET-OMat, screening and relaxations of candidate slabs, 3 runs (at most 96 atoms): from 59 s (1 face) to 2.4 min (12 faces) on 16 vCPUs (AMD EPYC), summing to 4.4 min.", "r²SCAN relaxation in a fixed cell, 5 runs (spin-polarised, cell with vacuum): from 26 s (10 atoms, 100 k-points, 4 steps) to 1.9 min (30 atoms, 40 k-points, 5 steps) on 16 vCPUs (AMD EPYC), summing to 5.7 min.", "r²SCAN single point, 9 runs (spin-polarised): from 26 s (10 atoms, 196 k-points, cell with vacuum) to 2.0 min (30 atoms, 70 k-points, cell with vacuum) on 16 vCPUs (AMD EPYC), summing to 9.1 min.", "r²SCAN single point (5 atoms, 2,450 k-points, spin-polarised): 2.4 min on 4 vCPUs (AMD EPYC).", "Together these used 5.3 vCPU-hours.", "These runs were for 5 cuts of its faces together."]}}